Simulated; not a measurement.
{"formula": "CrP4", "space_group": "C2/c", "property": "magnetic ground state among collinear orders", "method": {"name": "r²SCAN", "program": "dft", "known_error": "On insulators without a U in our tests, it told rightly whether a magnet has a net moment or is an antiferromagnet in 124 of 135, missed measured ordered moments by 0.4 μB on average, and gave an order to 9 of 22 that really have none."}, "notes": ["The moments are spins alone, and a site's is that within a sphere whose radius is about 0.4 of its atom's shortest bond."], "caution": "Some of these results are doubtful; see the notes after them.", "values": {"magnetic_order": "antiferromagnetic", "kind_of_order_is_decided_in_this_method": true, "net_moment_μB_per_formula_unit": 0.0, "site_moments_μB": {"Cr": [1.49, -1.49]}, "list_of_orders": [{"order": "the ground state's order (spins opposed in all of the Cr–Cr pairs at 3.33 Å and none at 5.02 Å)", "energy_meV_per_magnetic_atom": -110}, {"order": "spins opposed in all of the Cr–Cr pairs at 3.33 Å and all at 5.02 Å", "energy_meV_per_magnetic_atom": -108}, {"order": "spins opposed in all of the Cr–Cr pairs at 3.33 Å and half at 5.02 Å", "energy_meV_per_magnetic_atom": -105}, {"order": "parallel spins (1.9 μB on Cr)", "energy_meV_per_magnetic_atom": 0}]}, "structure": {"cell": {"a": 5.188, "b": 10.848, "c": 5.924, "beta": 111.2}, "sites": [["Cr", "4e", 0, 0.0699, 0.25], ["P", "8f", 0.2269, 0.2729, 0.8115], ["P", "8f", 0.2273, 0.4163, 0.319]], "relaxed_in": "r²SCAN", "starting_structure": "a calculated one from the Materials Project"}, "ground_state": {"method": "r²SCAN", "program": "dft", "energy_above_hull_meV_per_atom": 0}, "notes_on_the_results": {"notes": ["By their coarse meshes of k-points, the list's energies can be several meV off.", "Spins are opposed in all of the Cr–Cr pairs at 3.33 Å. The spins form alternating (1 0 −1) layers, 2.3 Å apart.", "This is the lowest state found from 22 collinear starts. The list's distances and energies, per Cr, are from rougher runs with fewer k-points, on one structure close to the final one. With the two compared states relaxed and with the full k-points, this state lies 5.2 meV per Cr below parallel spins. The list leaves out further states, from +40 up.", "Calculated moments can open a gap as narrow as this crystal's in one that is really a metal, as r²SCAN's do in TaSe₂, though a real gap may also be wider."]}}